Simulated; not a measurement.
{"material": "rutile TiO₂ with 1 Ta for Ti and 1 N for O in 8 formula units, in the lowest arrangement found, stress-free", "wanted": "its permittivity, soft modes and gap, as a capacitor's dielectric", "series": ["rutile TiO₂ with 1 M for Ti and 1 N for O in 8 formula units, in the lowest arrangement found, stress-free: M changes", "rutile TiO₂ with n times 1 Ta for Ti and 1 N for O, in the lowest arrangement found, stress-free: the share changes"], "method": "Plane-wave PAW DFT in VASP 6.6.1 (a patched build, r10), at 0 K and without spin, in a neutral periodic cell, Ti₇TaO₁₅N. It has a cutoff of 600 eV, mostly the GW potentials, a correction for Pulay stress, and 16 k-points, moved a quarter of a step off Γ. The learned potential PET-MAD relaxed all 5 distinct arrangements of the added and missing atoms. It then searched for distortions from 184 shaken starts, and PBEsol relaxed its lowest 6 minima and went on from the lowest. The arrangements had two searches, of which the second and longer favoured symmetric ones, and replaced the first only if PBEsol put it 3 meV per formula unit lower. Each functional relaxed the atoms and the lattice itself, and went on downhill wherever a vibration at Γ was unstable, alone or with a strain, whose stiffness was taken from the learned potential. So only distortions with this cell's period were tried. Force constants are by central differences: along all 69 directions in PBEsol, and along the soft and polar ones (12 in r²SCAN+rVV10 and 12 in the LDA) in the others, with PBEsol's between the rest. Optical permittivities and Born charges are by perturbation theory, which VASP doesn't have for meta-GGAs. So each permittivity that is labelled r²SCAN+rVV10 has that functional's structure and forces, but PBEsol's optical part and Born charges on that structure. For fields of 1 MV/cm, the atoms are relaxed at fixed strain under the field's forces on their zero-field Born charges, with the symmetry that the field leaves. Gaps are on a finer mesh through Γ. A hybrid's is for the r²SCAN+rVV10 structure, as PBEsol's gap there plus the hybrid's change from it on a coarse mesh. The dielectric-dependent hybrid is PBE0 with its share of exact exchange set to 1 over PBEsol's mean optical permittivity there.", "definitions": "Permittivities are relative and at fixed strain, for one domain with classical ions at 0 K, and have no part from moving walls, hopping defects or carriers. a, b and c are the conventional axes of the ideal rutile structure, as this cell deforms them. Where it shears them, values along a, b and c are along the three perpendicular directions that lie nearest to them. A mean is a third of the trace. A numerical range is for every force constant being 0.1 eV/Å² stiffer or softer, and a permittivity is given as over a value where a direction that carries a dipole is too flat to resolve. The permittivity between two fields is the change in electric displacement over the change in field, each applied to the relaxed cell. An axis's soft mode is the lowest transverse vibration that gives at least a tenth of the ions' permittivity along it, or else the one that gives most. Where several give about a tenth, a slight change in the forces can change which that is. A negative frequency is an imaginary one. A polar distortion is one that allows a polarisation which the ions on their ideal sites wouldn't, and may be only a dopant's off-centring. Shifts are from the nearest ideal sites, less the anions' mean shift. Their polarisation has no part from the electrons, and includes that of the atoms that move around a dopant or vacancy, which isn't ferroelectricity. Space groups hold within 0.012 Å, and coordinations are Hoppe's effective ones. A cell's framework is the bonds of the cations on Ti's sites, up to 1.3 times each one's mean length. The cell counts as its phase while it keeps most of the ideal framework's bonds, gains few others, and keeps roughly its shape, so it may be tilted, distorted, or rebuilt around a dopant.", "known_errors": ["Against measurements, where the first method is judged by marks that were set beforehand. In these checks alone, a cell with any polar distortion counts as having a 1/ε of 0, since none of the measured crystals is ferroelectric.", "1/ε of rutile, anatase, SnO₂ and GeO₂ at room temperature, in r²SCAN+rVV10, PBEsol and the LDA: 7 values are off by a mean 27%, 31% and 21%, or with signs −23%, −31% and −19% (mark 20%). That misses.", "1/ε of rutile, titanates and BaZrO₃ under 50 K, in r²SCAN+rVV10, PBEsol and the LDA: 6 values are off by a mean 32%, 49% and 31%, or with signs −27%, −49% and −2.7% (mark 20%). That misses.", "1/ε between undoped oxides or their axes, in r²SCAN+rVV10, PBEsol and the LDA: 20 changes are off by 23%, 24% and 26% of their mean size (mark 50%); the sign is right in 20, 20 and 20 of 20 (mark 80%). That passes. Scored again afterwards, with each polar cell's own permittivity: 20 changes are off by 24%, 26% and 26% of their mean size; the sign is right in 20, 19 and 20 of 20.", "1/ε with doping or alloying, in rutile, perovskites and MgO, where Al in rutile has only a sign, in r²SCAN+rVV10, PBEsol and the LDA: 7 changes are off by 132%, 122% and 136% of their mean size (mark 50%); the sign is right in 8, 5 and 7 of 10 (mark 80%). That misses. Scored again afterwards, with each polar cell's own permittivity: 7 changes are off by 62%, 72% and 63% of their mean size; the sign is right in 8, 6 and 7 of 10.", "SrTiO₃'s permittivity between ±1 MV/cm at room temperature, from a fit that is probably extrapolated, and which of two directions in rutile a field lowers more, in r²SCAN+rVV10, PBEsol and the LDA: 1 value is off by 39%, 54% and 17%, or with signs 39%, 54% and 17% (mark 30%); the sign is right in 1, 1 and 1 of 1 (mark 100%). That misses.", "Undoped oxides' soft modes at room temperature, in r²SCAN+rVV10, PBEsol and the LDA: 11 values are off by a mean 17%, 27% and 15%, or with signs −14%, −27% and −9% (mark 15%). That misses.", "Undoped oxides' lattice constants at room temperature, in r²SCAN+rVV10, PBEsol and the LDA: 12 values are off by a mean 0.2%, 0.3% and 1.2%, or with signs −0.2%, −0.3% and −1.2% (mark 0.5%). That passes.", "Undoped oxides' optical permittivity, which for the first method is PBEsol's on its structure, in r²SCAN+rVV10, PBEsol and the LDA: 7 values are off by a mean 15%, 16% and 15%, or with signs 15%, 16% and 15% (mark 10%). That misses.", "Undoped oxides' gaps, mostly optical ones, in HSE06, the dielectric-dependent hybrid, r²SCAN+rVV10, PBEsol and the LDA: 18 values are off by a mean 8%, 6%, 29%, 42% and 40%, or with signs −2.6%, 3.0%, −29%, −42% and −40% (mark 10%); 11 changes are off by 38%, 20%, 38%, 48% and 43% of their mean size (mark 50%); the sign is right in 10, 11, 10, 9 and 10 of 11 (mark 80%). That passes.", "Undoped rutile TiO₂ is much too soft here. Its permittivity in r²SCAN+rVV10 is about 270 along a and 440 along c, against a measured 90 and 167 at room temperature, and 115 and 251 at 4 K (Samara and Peercy). So it probably turns polar too readily with strain or dopants. In PBEsol even the stress-free crystal distorts, by its vibration at (½, ½, ¼), which the real one doesn't.", "A ferroelectric cell's permittivity is that of one frozen domain. So a dopant or strain that makes it more polar can lower it here, and yet raise it at room temperature, by bringing the Curie point nearer. No such permittivity has a check against measurements.", "A finer k-mesh moved a soft mode's force constant by up to 0.1 eV/Å² in rutile, anatase and SrTiO₃, which is about 3% of a permittivity of 100, and 30% of one of 1,000. Equivalent axes can differ by as much. Four cases were repeated whole on finer meshes, which moved their gaps by under 1%.", "In the first 63 repeats in Quantum ESPRESSO, with other potentials, PBEsol's 1/ε differed by a median 3%. Soft crystals differed more: KTaO₃'s permittivity was about 330 here and 2,500 there, and BaO's 109 and 75.", "A doped cell is one arrangement, and not an average over them. So the arrangement, and the cell's shape, can decide the sign of a change, and of a trend with the share.", "The learned potential slightly favours polar forms. Of the first 135 cells that were searched again from another seed, two ended lower, by 1 and 4 meV per formula unit. "], "doubts": ["Some of these results are doubtful; see the notes after them."], "static_permittivity_along_a_b_c": {"r²SCAN+rVV10": [137, 137, 173], "PBEsol": [168, 168, 236], "LDA": [123, 123, 160]}, "mean_static_permittivity": {"r²SCAN+rVV10": 149, "PBEsol": 191, "LDA": 135}, "principal_static_permittivities": {"r²SCAN+rVV10": [128, 135, 183], "PBEsol": [138, 186, 248], "LDA": [114, 126, 165]}, "optical_permittivity_along_a_b_c": {"PBEsol on the r²SCAN+rVV10 structure": [7.36, 7.36, 8.55], "PBEsol": [7.29, 7.29, 8.52], "LDA": [7.44, 7.44, 8.64]}, "along c (the most polarisable axis in PBEsol)": {"static_permittivity's_numerical_range": {"r²SCAN+rVV10": [165, 182], "PBEsol": [220, 255], "LDA": [153, 167]}, "permittivity_between_fields_of_±1_MV_per_cm": {"r²SCAN+rVV10": 161, "PBEsol": 202, "LDA": 149}, "polarisation_gained_in_each_field_uC_per_cm2": {"r²SCAN+rVV10": [15.7, 12.56], "PBEsol": [20.88, 14.64], "LDA": [14.02, 12.27]}, "energy_stored_in_each_field_J_per_cm3": {"r²SCAN+rVV10": [7.63, 5.87], "PBEsol": [9.53, 6.54], "LDA": [6.84, 5.83]}}, "soft_mode_along_a_b_c_per_cm": {"r²SCAN+rVV10": [80, 80, 94], "PBEsol": [26, 26, 75], "LDA": [84, 84, 99]}, "its_share_of_the_ions'_permittivity": {"r²SCAN+rVV10": [0.18, 0.18, 0.37], "PBEsol": [0.13, 0.13, 0.12], "LDA": [0.15, 0.15, 0.29]}, "the_cell's_lowest_and_highest_optical_vibration_per_cm": {"PBEsol": [26, 848]}, "gap_eV": {"r²SCAN+rVV10": 2.1, "PBEsol": 1.79, "LDA": 1.75, "HSE06": 3.19, "dielectric-dependent hybrid": 2.88}, "dielectric-dependent_hybrid's_share_of_exact_exchange": 0.129, "space_group": {"r²SCAN+rVV10": "Cm, whose arrangement is itself polar", "PBEsol": "Cm, whose arrangement is itself polar", "LDA": "Cm, whose arrangement is itself polar"}, "a_b_c_A": {"r²SCAN+rVV10": [4.615, 4.615, 2.978], "PBEsol": [4.623, 4.623, 2.967], "LDA": [4.582, 4.582, 2.947]}, "angles_deg": {"r²SCAN+rVV10": [90.0, 90.0, 89.7], "PBEsol": [90.0, 90.0, 89.7], "LDA": [90.0, 90.0, 89.7]}, "volume_per_formula_unit_A3": {"r²SCAN+rVV10": 31.72, "PBEsol": 31.71, "LDA": 30.94}, "mean_polar_shift_of_Ti_along_a_b_c_A": {"r²SCAN+rVV10": [0.01, 0.01, 0.002], "PBEsol": [0.013, 0.013, 0.0], "LDA": [0.005, 0.005, 0.004]}, "polarisation_of_the_ions'_shifts_by_formal_charges_uC_per_cm2": {"r²SCAN+rVV10": 3.3, "PBEsol": 4.4, "LDA": 2.2}, "what_explains_them_in_r²SCAN+rVV10": {"by_element": {"Ti": {"mean_bond_A": 1.96, "shortest_bond_A": 1.862, "coordination": 5.8, "largest_shift_A": 0.11, "mean_PBEsol_born_charge_along_a_b_c_e": [6.05, 6.05, 7.25]}, "Ta": {"mean_bond_A": 1.978, "shortest_bond_A": 1.957, "coordination": 6.0, "largest_shift_A": 0.03, "mean_PBEsol_born_charge_along_a_b_c_e": [7.61, 7.61, 8.44]}, "O": {"largest_shift_A": 0.05, "mean_PBEsol_born_charge_along_a_b_c_e": [-3.08, -3.08, -3.67]}, "N": {"largest_shift_A": 0.01, "mean_PBEsol_born_charge_along_a_b_c_e": [-3.73, -3.73, -4.13]}}, "framework's_bonds": {"ideal": 48, "lost": 0, "new": 0}, "valence_edge": {"over_the_mean_potential_at_the_oxygen_cores_eV": 123.01, "elements'_shares": {"O": 0.71, "N": 0.19, "Ti": 0.09}}, "conduction_edge": {"over_the_mean_potential_at_the_oxygen_cores_eV": 125.11, "elements'_shares": {"Ti": 0.92, "O": 0.06}}}, "changes": {"from": "rutile TiO₂, stress-free", "1000 over the mean static permittivity": {"r²SCAN+rVV10": 3.6, "PBEsol": 3.1, "LDA": 3.3, "methods_agree_on_the_sign": "yes"}, "the permittivity between fields of ±1 MV/cm along the most polarisable axis": {"r²SCAN+rVV10": -143.0, "PBEsol": -213.0, "LDA": -123.0, "methods_agree_on_the_sign": "yes"}, "the gap, in eV": {"r²SCAN+rVV10": -0.11, "PBEsol": -0.08, "LDA": -0.09, "HSE06": -0.21, "dielectric-dependent hybrid": -0.12, "methods_agree_on_the_sign": "yes"}}, "r²SCAN+rVV10_structure": {"cell_A": [[4.626, 4.626, 0.002], [4.604, -4.604, 0.0], [-4.616, -0.012, -5.958]], "fractional_positions": {"Ti": "0.3712 0.8661 0.7321; 0.1208 0.6191 0.2381; 0.8866 0.3841 0.7683; 0.2546 0.2506 0.5012; 0.0055 0.0018 0.0037; 0.7609 0.7549 0.5097; 0.4837 0.4976 0.9952", "Ta": "0.6289 0.1254 0.2508", "O": "0.3769 0.1787 0.7490; 0.3769 0.5704 0.7490; 0.0554 0.7535 0.5070; 0.4453 0.7499 0.4998; 0.1208 0.3185 0.2507; 0.1208 0.9322 0.2507; 0.8710 0.0681 0.7485; 0.8710 0.6804 0.7485; 0.5467 0.2471 0.4942; 0.9476 0.2510 0.5020; 0.6293 0.4308 0.2515; 0.3009 0.9998 0.9995; 0.6941 0.9981 0.9962; 0.6293 0.8207 0.2515; 0.8059 0.5005 0.0010", "N": "0.1958 0.5009 0.0018"}}, "notes_on_the_results": {"doubts": ["In r²SCAN+rVV10 and PBEsol the cell is polar, so its permittivity may be a frozen ferroelectric's, and far from that at room temperature."]}, "run_times": ["a search with the learned potential PET-MAD, 3 runs (24 atoms): 82 to 200 s each on 16 vCPUs (AMD EPYC).", "a search with the learned potential PET-MAD, 3 runs (24 atoms): 110 to 247 s each on 32 vCPUs (AMD EPYC).", "PBEsol relaxation in VASP, 21 runs (24 atoms): 70 to 1,044 s each on 16 vCPUs (AMD EPYC, Intel Xeon).", "PBEsol forces on displaced atoms in VASP, 12 runs (24 atoms): 905 to 1,219 s each on 16 vCPUs (AMD EPYC, Intel Xeon).", "r²SCAN+rVV10 relaxation in VASP, 4 runs (24 atoms): 419 to 1,440 s each on 16 vCPUs (AMD EPYC, Intel Xeon).", "PBEsol permittivity and Born charges by perturbation theory in VASP, 3 runs (24 atoms): 787 to 966 s each on 16 vCPUs (AMD EPYC, Intel Xeon).", "r²SCAN+rVV10 forces on displaced atoms in VASP, 9 runs (24 atoms): 443 to 894 s each on 16 vCPUs (AMD EPYC, Intel Xeon).", "r²SCAN+rVV10 relaxation under constant forces in VASP, 4 runs (24 atoms): 881 to 1,526 s each on 16 vCPUs (AMD EPYC, Intel Xeon).", "r²SCAN+rVV10 levels on a fine mesh in VASP (24 atoms): 395 s on 16 vCPUs (Intel Xeon).", "PBEsol relaxation under constant forces in VASP, 2 runs (24 atoms): 512 to 524 s each on 16 vCPUs (AMD EPYC).", "PBEsol levels on a fine mesh in VASP, 4 runs (24 atoms): 264 to 430 s each on 16 vCPUs (AMD EPYC, Intel Xeon).", "LDA relaxation in VASP, 3 runs (24 atoms): 108 to 427 s each on 16 vCPUs (AMD EPYC, Intel Xeon).", "LDA forces on displaced atoms in VASP, 4 runs (24 atoms): 163 to 1,025 s each on 16 vCPUs (AMD EPYC, Intel Xeon).", "LDA permittivity and Born charges by perturbation theory in VASP (24 atoms): 1,157 s on 16 vCPUs (AMD EPYC).", "LDA relaxation under constant forces in VASP, 2 runs (24 atoms): 374 to 444 s each on 16 vCPUs (AMD EPYC).", "LDA levels on a fine mesh in VASP (24 atoms): 349 s on 16 vCPUs (AMD EPYC).", "HSE06 single point in VASP, 3 runs (24 atoms): 902 to 998 s each on 32 vCPUs (AMD EPYC, Intel Xeon).", "dielectric-dependent hybrid single point in VASP (24 atoms): 642 s on 32 vCPUs (Intel Xeon)."]}